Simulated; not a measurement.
{"formula": "GdNi7O12", "space_group": "Im-3", "property": "magnetic ground state among collinear orders", "method": {"name": "r²SCAN+U (U = 2.4 eV on Ni)", "program": "dft", "known_error": "On oxides and halides with a U in our tests, it told rightly whether a magnet has a net moment or is an antiferromagnet in 158 of 184, missed measured ordered moments by 0.3 μB on average, and gave an order to 10 of 11 that really have none. Its competing phases and elements may have used one too. Put on one zero, their energies agreed within 0.13 meV per atom in nine of ten, but about one magnetic run in fifty ended in another state."}, "notes": ["The moments are spins alone, and a site's is that within a sphere whose radius is about 0.4 of its atom's shortest bond.", "A label such as Ni1 counts that element's sites, in the structure's order.", "The polarisation is averaged over about 0.1 eV."], "caution": "Some of these results are doubtful; see the notes after them.", "structure": {"cell": {"a": 7.204}, "sites": [["Gd", "2a", 0, 0, 0], ["Ni", "6b", 0, 0.5, 0.5], ["Ni", "8c", 0.25, 0.25, 0.25], ["O", "24g", 0, 0.1752, 0.3085]], "relaxed_in": "r²SCAN+U (U = 2.4 eV on Ni)", "starting_structure": "a calculated one from the Open Quantum Materials Database"}, "values": {"magnetic_order": "ferromagnetic", "kind_of_order_is_decided_in_this_method": false, "net_moment_μB_per_formula_unit": 14.0, "magnetisation_T": 0.87, "site_moments_μB": {"Gd": 6.94, "Ni1": 1.11, "Ni2": 1.11, "O": -0.1}, "spin_polarisation_at_fermi_level_percent": 100, "whole_band_gap_of_the_insulating_spin_eV": 2.02, "list_of_orders": [{"order": "parallel spins", "energy_meV_per_magnetic_atom": 0}, {"order": "Gd opposed to Ni (spins opposed in none of the Ni1–Ni2 pairs at 3.12 Å and all of the Gd–Ni2 pairs at 3.12 Å)", "energy_meV_per_magnetic_atom": 1.4}, {"order": "spins opposed in 1/3 of the Ni1–Ni2 pairs at 3.12 Å and none of the Gd–Ni2 pairs at 3.12 Å", "energy_meV_per_magnetic_atom": 9.5}, {"order": "spins opposed in all of the Ni1–Ni2 pairs at 3.12 Å and none of the Gd–Ni2 pairs at 3.12 Å", "energy_meV_per_magnetic_atom": 31}]}, "ground_state": {"method": "r²SCAN+U", "program": "dft", "energy_above_hull_meV_per_atom": 64}, "notes_on_the_results": {"notes": ["By their coarse meshes of k-points, the list's energies can be several meV off.", "The magnetic order is undecided, since the lowest states are too close to rank with confidence. One of them has opposed spins and no net moment, and the values are for another.", "This is the lowest state found from 25 collinear starts. The list's distances and energies, per Gd or Ni atom, are from rougher runs with fewer k-points, on the structure relaxed from parallel spins. With the full k-points, and relaxed only where that promised a gain, the best other state lies 1.4 meV per Gd or Ni atom higher. The list leaves out further states, from +10.5 up.", "The Ni ions lie on a symmetry axis and, by a rough count from the net moment, may have their d level partly filled, and no run started from a Jahn–Teller distortion that alternates from ion to ion. So r²SCAN+U could have missed a gap that needs such a distortion, or an order of the orbitals or charges.", "The electrons with a U may settle in several states, and this is the lowest that a search found in this cell.", "It is a half-metal, with its gap in the minority spin.", "The crystal comes out as a metal with its U, which suits insulators: a U favours moments, and an order of charges or orbitals that would open a gap can be missed."]}}